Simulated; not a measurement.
{"formula": "Cu2InGaTe2Se2", "space_group": "C2", "property": "point defect", "of": {"defect": "F on Se's site"}, "method": {"name": "r²SCAN+rVV10 supercell at one k-point, searched from several starting structures in PBEsol, corrected for its size, and set against HSE06's band edges", "program": "VASP 6.6.1, with our DFT code for the band edges and the permittivity, and pydefect 0.10.1 for the correction", "known_error": "Twenty donors' levels were 0.15 eV from measured ones on average, but the seven deeper than 0.1 eV were 0.4 off and the worst 1.4; formation energies were 0.5 eV off for Schottky and Frenkel pairs, nearly all in halides, and a like calculation of neutral oxygen vacancies was 0.8 eV off."}, "notes": ["F₂ is taken as no richer than at 1000 K and 1 bar, and all else is at 0 K.", "The remaining notes are on the crystal's structure and ground state.", "r²SCAN+rVV10 puts Cu's and Ag's filled d levels too high, so such a compound's gap is typically 0.6 to 1.1 eV too narrow, and can close.", "With spin–orbit coupling a gap in r²SCAN+rVV10 is usually too narrow, so it needn't be nearer the real one than the gap without."], "caution": "Some of these results are doubtful; see the notes after them.", "values": {"host_band_gap_eV": 0.97, "stable_charges": [1, -1], "transition_levels": [{"charges": "+1/-1", "above_valence_band_eV": 0.58, "below_conduction_band_eV": 0.4}], "formation_energy_with_fermi_level_at_valence_band_top_eV": {"+1": 1.13, "0": 1.9, "-1": 2.29, "-2": 4.05}, "formation_energy_with_fermi_level_in_mid_gap_eV": 1.62, "growth_for_these_energies": {"favours_the_defect": "most", "chemical_potentials_from_elements_at_0_K_eV": {"F": -3.77, "Se": -0.89}, "in_equilibrium_with": ["the phases into which the crystal would decompose, in its place", "solid CuGaSe₂ from the Materials Project", "solid Cu₅Ga (structure by analogy)", "solid GaF₃ from the Materials Project", "solid GaSe from the Materials Project"]}}, "structure": {"cell": {"a": 8.336, "b": 11.744, "c": 5.893, "beta": 134.89}, "sites": [["Cu", "2a", 0, 0, 0], ["Cu", "2b", 0, 0.2748, 0.5], ["In", "2a", 0, 0.5055, 0], ["Ga", "2b", 0, 0.769, 0.5], ["Te", "4c", 0.2236, 0.1433, 0.9858], ["Se", "4c", 0.2354, 0.8826, 0.4725]], "relaxed_in": "r²SCAN+rVV10", "starting_structure": "a calculated one from the Materials Project"}, "ground_state": {"method": "r²SCAN+rVV10", "program": "our DFT code", "energy_above_hull_meV_per_atom": 34, "magnetic_order": "none"}, "notes_on_the_results": {"notes": ["Charges from +1 to −3 were calculated, in a supercell of 48 atoms whose images lie 11.0 Å apart. There, at one mean-value k-point, away from Γ, VASP relaxed 19 defect structures with PBEsol, and then, with r²SCAN+rVV10, the best at each charge that the defect held. A relaxation stops, often at its first step in the second functional, once it is predicted to gain under 4 meV more in the first or 8 meV in the second, and that gain is counted. One that runs out of steps may have up to 50 meV left. The size correction (after Kumagai and Oba) uses a static permittivity of 12.0 to 12.6 by axis, from our DFT code's perturbation theory with r²SCAN. That functional gives this crystal a direct gap of only 0.38 eV, so the permittivity is a rough one, from a coarse k-mesh that avoids the points of high symmetry.", "Aligned by the mean electrostatic potential, HSE06's valence-band top lies 0.43 eV below r²SCAN+rVV10's, and its conduction-band bottom 0.19 eV above r²SCAN+rVV10's, whose gap is 0.35 eV with the supercell's settings. These values leave out spin–orbit coupling, which narrows the ground state's gap by 0.11 eV. Unless it is said below, a deep level stays put while those edges move, so its depth changes by that edge's shift.", "The level (+1/−1) takes more than one electron at once (negative U), and there the charge 0 lies 0.19 eV higher.", "At a charge of +1, it has 1 Ga at 1.94 Å and 1 In at 2.24 Å, where Se had 2 Cu at 2.41 to 2.45 Å, 1 Ga at 2.47 Å and 1 In at 2.63 Å (of which 2 Cu are now 3.74 to 3.96 Å away), and lies 1.1 Å off the site, and 2 Cu atoms have moved 0.7 Å away from the defect's site. At a charge of −1, it has 2 Cu at 2.11 to 2.18 Å and 1 In at 2.29 Å, where Se had 2 Cu at 2.41 to 2.45 Å, 1 Ga at 2.47 Å and 1 In at 2.63 Å (of which 1 Ga is now 3.26 Å away), and lies 1.1 Å off the site, and one In atom has moved 0.9 Å towards the defect's site.", "These energies put the crystal 34 meV per atom above its competing phases of other formulas, so it is taken as level with them, which narrows the chemical potentials' range or fixes them.", "The following capture's numbers are only for information, and aren't settled, since its level may in truth be shallow. At a charge of 0 the defect can capture an electron from the conduction-band bottom, which frees 0.59 eV. The atoms then rearrange, by 14.2 amu^½ Å in mass-weighted distance, and give 0.73 eV to phonons, which is more than that, so it gives off no light. Of that relaxation, 0.04 eV is the correction for the cell's size, mostly for the ions' polarisation beyond it. The motion and its forces are only those within the cell. An atom moves by 1.5 Å or more, so that distance is too long if a like site lies nearer. By the forces that set off that motion, the phonons' mean energy is 16 meV, and so the Huang–Rhys factor is 46. The two states' parabolas cross 0.01 eV up, which is the classical barrier to capture without light. Any error in HSE06's gap passes into these energies. This capture is at the level (0/−1), 0.39 eV above the valence-band top and 0.59 eV below the conduction-band bottom. That isn't among the levels above, since the state at a charge of 0 misses being stable by 0.19 eV where it comes nearest. In that state, with one unpaired electron and 34% of the atoms' spin on one In, it has 1 Ga at 1.88 Å and 1 In at 2.38 Å, where Se had 2 Cu at 2.41 to 2.45 Å, 1 Ga at 2.47 Å and 1 In at 2.63 Å (of which 2 Cu are now 3.21 to 3.97 Å away), and lies 1.0 Å off the site.", "With the Fermi level at the valence-band top, the formation energy is 5.50 eV at a charge of −3. By these runs that charge is never stable, and in a larger cell the defect may not keep it.", "At a charge of −2, where it isn't stable, the last carriers may be the band's own, which only so small a cell holds near the defect. Only the nearest neighbours are listed, so longer bonds may be left out."]}, "run_times": {"this_property": ["Our DFT code, r²SCAN single point, 2 runs (8 atoms): 21 s (48 k-points) and 23 s (200 k-points) on 4 vCPUs.", "Our DFT code, r²SCAN single point with band energies (8 atoms, 128 k-points, bands at 180 k-points): 18 s on 16 vCPUs (AMD EPYC).", "Our DFT code, r²SCAN single point with band energies, 2 runs (8 atoms): 15 s (128 k-points, bands at 5 k-points) and 19 s (112 k-points, bands at 4 k-points) on 4 vCPUs.", "Our DFT code, HSE06 single point with band energies (8 atoms, 75 k-points, bands at 2 k-points): 2.3 min on 16 vCPUs (AMD EPYC).", "Our DFT code, HSE06 single point (8 atoms, 75 k-points): 77 s on 16 vCPUs (AMD EPYC).", "Our DFT code, r²SCAN DFPT permittivity and Born charges with their ground state (8 atoms, 45 k-points): 8.3 min on 4 vCPUs (Intel Xeon 6975P-C).", "Our DFT code, r²SCAN DFPT Γ-point phonons with their ground state (8 atoms, 45 k-points): 45 min on 4 vCPUs (Intel Xeon 6975P-C).", "pydefect, finite-size charge corrections, 23 runs: 2 to 3 s each on 4 vCPUs (AMD EPYC), summing to 55 s.", "Its runs, timed or not, include those on the perfect crystal, and any on an element, but not those behind its hull of competing phases."]}}